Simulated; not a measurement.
{"formula": "Cs2NpO2S2", "space_group": "C2/m", "property": "orbital make-up of the electronic states", "method": {"name": "r²SCAN+rVV10, with Löwdin's projections of the states", "program": "our DFT code", "known_error": "In our tests on 61 crystals, our DFT code and VASP agreed within 0.05 eV on a centre and 1 point on a share nine times in ten, but another choice of orbitals often changes a share by 10 to 60% of itself, and typically moves a centre by 0.1 eV, or by 0.3 for an early metal's d and 0.7 for a metal's p."}, "notes": ["Our DFT code projects the states on free atoms' orbitals, made orthogonal by Löwdin's method, and our own script averages over energy, so counts and shares are approximate.", "A shell's centre is the mean energy of the middle 80% of its filled states, over all its element's atoms, and its marks are the means around their 10% and 90% points. Its count includes its share of the bonds, so a formally empty shell has one too.", "What a shell has below the lowest energy that is counted, as in the 2s bands of N, O and F, is left out, so its count can be short.", "Energies are from the valence-band top, and states are counted down to −12 eV, or −17 for Cs 5p. A shell may have gaps between its marks, so its centre is a mean and needn't be a level. Weight in a distant band can pull a mark far out, and the centre too.", "In reality the 5f states of Np are much changed by spin–orbit coupling and by correlation, which are left out, so their figures are only a rough guide.", "The shares of the highest filled and the lowest empty state are means over any states that are degenerate with them. Those within 0.3 eV can differ, since a flatter band nearby can outweigh that state.", "The rest of the states lies in shells that aren't named, such as most elements' outer s, or in no orbital, as between the atoms. Most metals' empty p shells aren't projected on, so their neighbours' counts and shares take in part of that weight.", "The empty d shell of Cs isn't projected on, so the other atoms' shares take in part of that weight.", "The d shell of Np is wide enough to take in part of the neighbours' states, so its weight in the filled states can be too high.", "These states are calculated without spin–orbit coupling, which would split Cs 5p.", "The remaining notes are on the crystal's structure and ground state.", "A partly filled 5f shell has several states in r²SCAN, and a calculation can end in one that is up to 0.1 eV per atom above the lowest, with another gap and another ranking of the magnetic orders.", "The ground state's moments on neptunium are the spins alone, without the orbital moments that spin–orbit coupling brings. The real moments on neptunium, and their order, may be quite different, or they may vanish.", "r²SCAN puts the filled 5f levels of neptunium too high and the empty ones too low, so the real gap may be much wider than r²SCAN's.", "With spin–orbit coupling a gap in r²SCAN+rVV10 is usually too narrow, so it needn't be nearer the real one than the gap without.", "r²SCAN+rVV10 can choose the wrong magnetic order, or give one to a crystal that really has none."], "values": {"filled_shells": {"Cs 5p": {"electrons_per_atom": 5.9, "centre_eV": -7.29, "lower_mark_eV": -7.6, "upper_mark_eV": -6.6}, "Np 6d": {"electrons_per_atom": 2.2, "centre_eV": -3.85, "lower_mark_eV": -10.4, "upper_mark_eV": -1.3}, "Np 5f": {"electrons_per_atom": 3.8, "centre_eV": -1.51, "lower_mark_eV": -3.2, "upper_mark_eV": 0.0}, "O 2p": {"electrons_per_atom": 4.3, "centre_eV": -3.49, "lower_mark_eV": -4.2, "upper_mark_eV": -2.1}, "S 3p": {"electrons_per_atom": 4.7, "centre_eV": -0.91, "lower_mark_eV": -2.1, "upper_mark_eV": -0.2}}, "shares_within_0.3_eV_of_the_valence_band_top_percent": {"S 3p": 56, "Np 5f": 31, "O 2p": 8, "Np 6d": 1, "the rest": 3}, "shares_within_0.3_eV_of_the_conduction_band_bottom_percent": {"Np 5f": 84, "S 3p": 12, "Np 6d": 1, "the rest": 2}, "shares_of_the_highest_filled_state_percent": {"Np 5f": 73, "S 3p": 23, "O 2p": 2, "the rest": 2}, "shares_of_the_lowest_empty_state_percent": {"Np 5f": 87, "S 3p": 10, "the rest": 3}}, "structure": {"cell": {"a": 13.367, "b": 4.102, "c": 7.796, "beta": 118.85}, "sites": [["Cs", "4i", 0.1753, 0, 0.6882], ["Np", "2a", 0, 0, 0], ["O", "4i", 0.1487, 0, 0.0609], ["S", "4i", 0.4599, 0, 0.7472]], "relaxed_in": "r²SCAN+rVV10", "starting_structure": "a calculated one from the Alexandria database"}, "ground_state": {"method": "r²SCAN+rVV10", "program": "our DFT code", "energy_above_hull_meV_per_atom": 47, "magnetic_order": "antiferromagnetic"}, "notes_on_the_results": {"notes": ["The highest energy at which Cs 5p holds most of the states is −6.85 eV, and the next band begins 2.75 eV above that."]}, "run_times": {"this_property": ["Our DFT code, r²SCAN+rVV10 single point with density of states (14 atoms, 4×4×4 k-mesh, 576-point k-mesh for the density of states, spin-polarised): 2.9 min on 16 vCPUs (Intel Xeon)."]}}